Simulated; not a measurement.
{"formula": "Co2Ir3", "space_group": "R-3m", "property": "surface energy and work function", "of": {"face": "(1 0 -1 1)", "terminations": ["Co, with Co at 0.46 Å beneath it as cut", "Ir, with Ir at 0.47 Å and Ir at 0.93 Å beneath it as cut"]}, "method": {"name": "r²SCAN on a slab", "program": "dft", "known_error": "In our r²SCAN tests on four faces of Fe and Ni, work functions were 0.25 to 1.0 eV too low, and Fe's mean surface energy matched measurement; other magnets' are untested."}, "notes": ["The slab was started in the crystal's magnetic order, and no other was tried at the face.", "The surface stress is rough: in our test on one face of a metal, it went from 0.8 to 1.9 N/m with the mesh and the thickness.", "The moments are sizes, for each element's outermost atoms, however deep those lie. Each is within a sphere whose radius is about 0.4 of its atom's shortest bond, so a change in that bond at the face changes the value by that alone.", "The cut breaks 24.7 Ir–Ir (2.67 to 2.77 Å), 21.1 Co–Ir (2.58 to 2.60 Å) and 14.1 Co–Co (2.67 Å) bonds per nm², for the two new faces together.", "The slab's two sides differ, so its energy and stress are their means, and any pair of numbers is in the order of the terminations.", "The slab is bare and stoichiometric. A learned potential (PET-OMat) chose its cut and starting positions, from which r²SCAN relaxed it, with its middle held. A reconstruction may have been missed, and no other thickness was tried.", "The values leave out spin–orbit coupling.", "The remaining notes are on the crystal's structure and ground state.", "r²SCAN puts the magnetic metals Cr, Fe and Co too low in energy beside many of their compounds, so one that has been made can seem unstable, most of all where that element is among its competing phases.", "r²SCAN can give a metal moments that are too large, or that the real one lacks, and can choose the wrong order."], "values": {"mean_surface_energy_J_per_m2": 2.77, "work_function_eV": [4.8, 5.1], "mean_tensile_surface_stress_averaged_over_directions_N_per_m": 1.6, "outer_atoms_move_out_from_slab_middle_A": [{"Co": -0.29}, {"Ir": -0.08}], "moment_within_spheres_of_topmost_atoms_μB": [{"Co": 2.15}, {"Co": 2.08}], "their_moment_within_spheres_in_the_crystal_μB": [{"Co": 2.01}, {"Co": 2.01}]}, "structure": {"cell": {"a": 2.668, "c": 31.848}, "sites": [["Co", "6c", 0, 0, 0.3991], ["Ir", "3a", 0, 0, 0], ["Ir", "6c", 0, 0, 0.2027]], "relaxed_in": "r²SCAN", "starting_structure": "a calculated one from the Alexandria database", "slab": {"atoms": 25, "thickness_A": 11.5, "surface_cell": {"a": 2.67, "b": 10.73, "gamma": 97.1}}}, "ground_state": {"method": "r²SCAN", "program": "dft", "energy_above_hull_meV_per_atom": 39, "magnetic_order": "antiferromagnetic"}, "notes_on_the_results": {"notes": ["Another cut of this face gives 2.76 J/m²."]}, "run_times": {"this_property": ["The learned potential PET-OMat, first guess at the structure, which DFT may not use (5 atoms): 8 s on 4 vCPUs (AMD EPYC).", "The learned potential PET-OMat, screening and relaxations of candidate slabs, 3 runs (at most 96 atoms): from 31 s (1 face) to 77 s (14 faces) on 16 vCPUs (AMD EPYC), summing to 2.4 min.", "r²SCAN relaxation in a fixed cell (5 atoms, 196 k-points, spin-polarised, cell with vacuum, 4 steps): 19 s on 4 vCPUs (Intel Xeon 6975P-C).", "r²SCAN single point, 2 runs (5 atoms, spin-polarised): 15 s (441 k-points, cell with vacuum) and 2.2 min (3,087 k-points) on 4 vCPUs.", "r²SCAN relaxation in a fixed cell, 3 runs (spin-polarised, cell with vacuum): from 7.7 min (50 atoms, 28 k-points, 5 steps) to 21 min (50 atoms, 28 k-points, 6 steps) on 16 vCPUs (Intel Xeon), summing to 39 min.", "r²SCAN relaxation in a fixed cell (25 atoms, 56 k-points, spin-polarised, cell with vacuum, 4 steps): 7 s on one H100 GPU.", "r²SCAN single point, 7 runs (spin-polarised): from 2.4 min (10 atoms, 1,827 k-points) to 13 min (25 atoms, 126 k-points, cell with vacuum) on 16 vCPUs (Intel Xeon), summing to 42 min.", "r²SCAN single point (5 atoms, 3,654 k-points, spin-polarised): 7 s on one H100 GPU.", "Together these used 22 vCPU-hours and 14 s of an H100.", "These runs were for 5 cuts of its faces together."]}}